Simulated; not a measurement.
{"formula": "Nb5MoRu2", "space_group": "I4/mmm", "property": "relaxed structure and formation energy", "method": {"name": "r²SCAN", "program": "dft", "known_error": "On alloys and other crystals with few anions or none in our tests, it missed measured formation enthalpies by 0.05 eV per atom and volumes by 1.5% on average. Its competing phases and elements may have used any of our builds. Put on one zero, their energies agreed within 0.13 meV per atom in nine of ten, but about one magnetic run in fifty ended in another state."}, "notes": ["A learned potential took the relaxation's first steps, and DFT finished it. No distortion of lower symmetry was looked for, except any that an order of spins or orbitals brings, so the crystal may be unstable against one.", "The hull is built from a list of measured and predicted phases of these elements, in the same method. Most of those were relaxed by a learned potential and then loosely by DFT, which in a few left the potential's cell as it was.", "In our tests the cohesive energies of 22 transition metals missed by 0.4 eV per atom on average, and a compound carries its elements' errors in proportion.", "The states at the Fermi level are averaged over about 0.1 eV.", "A label such as Nb1 counts that element's sites, in the structure's order.", "The formation energy is relative to bcc Nb, bcc Mo and hcp Ru.", "Our list of phases has no other structure of this formula, so none was compared."], "structure": {"cell": {"a": 6.415, "c": 6.39}, "sites": [["Nb", "2a", 0, 0, 0], ["Nb", "8f", 0.25, 0.25, 0.25], ["Mo", "2b", 0, 0, 0.5], ["Ru", "4c", 0, 0.5, 0]], "relaxed_in": "r²SCAN", "before_relaxation": {"source": "a calculated one from the Alexandria database", "space_group": "I4/mmm", "cell": {"a": 6.452, "c": 6.427}, "sites": [["Nb", "2a", 0, 0, 0], ["Nb", "8f", 0.25, 0.25, 0.25], ["Mo", "2b", 0, 0, 0.5], ["Ru", "4c", 0, 0.5, 0]]}}, "values": {"formation_energy_eV_per_atom": -0.263, "energy_above_hull_meV_per_atom": 3, "cohesive_energy_eV_per_atom": 6.56, "band_gap_eV": 0.0, "states_at_fermi_level_per_eV_per_atom": 0.56, "unenhanced_sommerfeld_coefficient_mJ_per_K2_per_mol_of_atoms": 1.31, "density_g_per_cm3": 9.63, "volume_Å3_per_atom": 16.43, "magnetic_order": "none", "dimensions_of_bonding": 3, "is_polar": false, "nearest_neighbours_Å": {"Nb–Mo": 2.77, "Nb–Nb": 2.77, "Nb–Ru": 2.77}, "neighbours": {"Nb1": "8 Nb at 2.77 Å, 2 Mo at 3.20 Å and 4 Ru at 3.21 Å", "Nb2": "2 Mo at 2.77 Å, 8 Nb (2 at 2.77, 2 at 3.20 and 4 at 3.21 Å) and 4 Ru at 2.77 Å", "Mo": "10 Nb (8 at 2.77 and 2 at 3.20 Å) and 4 Ru at 3.21 Å", "Ru": "10 Nb (8 at 2.77 and 2 at 3.21 Å), 2 Ru at 3.20 Å and 2 Mo at 3.21 Å"}, "lowest_mixture_of_other_formulas": [{"formula": "Nb3Ru", "space_group": "P4/mmm", "share_of_atoms": 0.5, "formation_energy_eV_per_atom": -0.247, "structure_is_from": "OQMD"}, {"formula": "Nb2MoRu", "space_group": "Fm-3m", "share_of_atoms": 0.5, "formation_energy_eV_per_atom": -0.284, "structure_is_from": "the Materials Project"}], "energy_above_that_mixture_meV_per_atom": 3}, "notes_on_the_results": {"notes": ["The relaxed crystal is itself among the listed phases, one from Alexandria.", "No lower state came from starting with parallel or opposed spins."]}, "run_times": {"relaxation_and_ground_state": ["The learned potential PET-MAD, first guess at the structure, which DFT may not use (8 atoms): 12 s on 4 vCPUs (Intel Xeon).", "r²SCAN single point, 7 runs: from 7 s (8 atoms, 256 k-points, light settings) to 26 s (16 atoms, 128 k-points, spin-polarised, light settings) on 4 vCPUs (AMD EPYC), summing to 92 s.", "r²SCAN single point, 2 runs (16 atoms, 128 k-points, spin-polarised, light settings): 12 to 15 s each on 16 vCPUs (AMD EPYC).", "r²SCAN relaxation (8 atoms, 256 k-points, 5 steps): 12 s on 4 vCPUs (AMD EPYC).", "r²SCAN relaxation (8 atoms, 9×9×9 k-mesh, 3 steps): 8 s on 16 vCPUs (AMD EPYC).", "r²SCAN single point with band energies (8 atoms, 7×7×7 k-mesh, bands at 150 k-points): 21 s on 4 vCPUs (AMD EPYC).", "Together these used 18 vCPU-minutes."]}}